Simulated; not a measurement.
{"formula": "Rb2Bi2PaS6", "space_group": "C2/m", "property": "magnetic ground state among collinear orders", "method": {"name": "r²SCAN+rVV10", "program": "dft", "known_error": "On compounds of Ce, Yb and the actinides in our tests, it told rightly whether a magnet has a net moment or is an antiferromagnet in 29 of 41, and gave moments to 30 of 43 that have no magnetic order. Its competing phases and elements may have used any of our builds. Put on one zero, their energies agreed within 0.13 meV per atom in nine of ten, but about one magnetic run in fifty ended in another state."}, "notes": ["The moments are spins alone, and a site's is that within a sphere whose radius is about 0.4 of its atom's shortest bond.", "The values with spin–orbit coupling rest on a further run, with no atom moved and the spins started along c. All the others leave it out.", "Few compounds of Pa have been made, so a missing competing phase is likelier than usual.", "A partly filled 5f shell has several states in r²SCAN, and a calculation can end in one that is up to 0.1 eV per atom above the lowest, with another gap and another ranking of the magnetic orders.", "The moments on protactinium are the spins alone, without the orbital moment, which opposes the spin and is usually as large or larger. The real moments on protactinium, and their order, may be quite different, or they may vanish.", "r²SCAN puts the filled 5f levels of protactinium too high and the empty ones too low, so the real gap may be much wider than r²SCAN's.", "The ground state's two gaps alone don't show whether spin–orbit coupling has inverted the bands.", "With spin–orbit coupling a gap in r²SCAN+rVV10 is usually too narrow, unless the bands are inverted, so it needn't be nearer the real one than the gap without."], "caution": "Some of these results are doubtful; see the notes after them.", "values": {"magnetic_order": "ferromagnetic", "kind_of_order_is_decided_in_this_method": false, "net_moment_μB_per_formula_unit": 1.0, "magnetisation_T": 0.035, "site_moments_μB": {"Pa": 0.93}, "with_spin_orbit": {"sizes_of_spin_moments_μB": {"Pa": 0.81}, "net_spin_moment_μB_per_formula_unit": 0.9}, "without_it_on_the_same_k_points": {"sizes_of_spin_moments_μB": {"Pa": 0.93}, "net_spin_moment_μB_per_formula_unit": 1.0}, "list_of_orders": [{"order": "parallel spins", "energy_meV_per_magnetic_atom": 0}, {"order": "spins opposed in none of the Pa–Pa pairs at 7.08 Å and all at 8.14 Å", "energy_meV_per_magnetic_atom": 0.0}, {"order": "spins opposed in 2/3 of the Pa–Pa pairs at 7.08 Å and none at 8.14 Å", "energy_meV_per_magnetic_atom": 0.2}, {"order": "spins opposed in 2/3 of the Pa–Pa pairs at 7.08 Å and all at 8.14 Å", "energy_meV_per_magnetic_atom": 0.2}]}, "structure": {"cell": {"a": 7.082, "b": 12.25, "c": 8.138, "beta": 107.43}, "sites": [["Rb", "4g", 0, 0.1704, 0], ["Bi", "4h", 0, 0.3328, 0.5], ["Pa", "2c", 0, 0, 0.5], ["S", "4i", 0.2548, 0, 0.3045], ["S", "8j", 0.2288, 0.1633, 0.6951]], "relaxed_in": "r²SCAN+rVV10", "starting_structure": "a calculated one from the Alexandria database"}, "ground_state": {"method": "r²SCAN+rVV10", "program": "dft", "energy_above_hull_meV_per_atom": 28}, "notes_on_the_results": {"notes": ["By their coarse meshes of k-points, the list's energies can be several meV off.", "The magnetic order is undecided, since the lowest states are too close to rank with confidence. One of them has opposed spins and no net moment, and the values are for another. The spins lie 7.1 Å or more apart and hardly couple, so they would be paramagnetic at all but the lowest temperatures.", "This is the lowest state found from seven collinear starts. The list's distances and energies, per Pa, are from rougher runs with fewer k-points, on the structure relaxed from parallel spins. With the full k-points, and relaxed only where that promised a gain, the best other state lies within 0.1 meV per Pa of it. The list leaves out the state without moments, which lies at +485."]}}